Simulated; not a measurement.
{"formula": "HoZnSn2", "space_group": "P4/nmm", "property": "plasma frequency and Fermi velocity", "method": {"name": "r²SCAN", "program": "Our DFT code and BoltzTraP2 26.3.1", "known_error": "In our tests on 28 metals, its plasma frequencies missed the measured ones by 13% in the median and were mostly too high, most of all in the magnets Fe and FeSn, at 1.7 and 2.6 times the measured."}, "notes": ["BoltzTraP2 interpolated the bands from 720 irreducible k-points. The sums over the Fermi surface are at 300 K, without spin–orbit coupling. The plasma frequency is Drude's, unscreened. All electrons are taken to have one mean free path λ, which isn't calculated. Correlations that make electrons heavier are left out.", "The remaining notes are on the crystal's structure and ground state.", "Ho is calculated as trivalent, with its 4f electrons held in the core, so their moment and levels are left out. Its PAW file is pslibrary's, regenerated with an added f projector that was set by agreement with VASP.", "r²SCAN puts grey tin, the reference for Sn, about 0.1 eV per atom too far below white tin, the metal (against the real difference in Mehl et al., arXiv:2010.07168). So a metal's formation energy can be about 0.1 eV too high for each Sn atom, as our fit to measured intermetallics also finds, with a wide scatter. That changes its energy above the hull only where elemental Sn is a competing phase.", "The ground state's values with spin–orbit coupling are our DFT code's without it, plus the changes that VASP finds in r²SCAN, since our DFT code can't add it with our PAW files that hold 4f electrons in the core."], "values": {"plasma_frequency_eV": 5.29, "rms_fermi_velocity_1e5_m_per_s": 8.17, "resistivity_times_mean_free_path_1e-16_ohm_m2": 15.3, "lowest_plasma_frequency_eV": 4.04, "highest_plasma_frequency_eV": 5.82, "resistivity_times_mean_free_path_along_best_axis_1e-16_ohm_m2": 13.1, "resistivity_times_mean_free_path_along_worst_axis_1e-16_ohm_m2": 23.0}, "structure": {"origin_choice": 2, "cell": {"a": 4.317, "c": 9.805}, "sites": [["Ho", "2c", 0.25, 0.25, 0.2493], ["Zn", "2a", 0.75, 0.25, 0], ["Sn", "2b", 0.75, 0.25, 0.5], ["Sn", "2c", 0.25, 0.25, 0.8202]], "relaxed_in": "r²SCAN", "starting_structure": "a calculated one from the Materials Project"}, "ground_state": {"method": "r²SCAN", "program": "our DFT code", "energy_above_hull_meV_per_atom": 29, "magnetic_order_without_4f_moments": "none"}, "notes_on_the_results": {"notes": ["The plasma frequency is 5.82 eV in the ab plane and 4.04 along c, with a root mean square of 5.29. On their own k-mesh, these sums have 0.37 states per eV and atom at the Fermi level.", "The resistivity times λ is 13.1 × 10⁻¹⁶ Ω m² in the ab plane and 23.0 along c, with a harmonic mean of 15.3."]}, "run_times": {"this_property": ["Our DFT code, r²SCAN single point with band energies, 2 runs (8 atoms, 256 k-points): 13 s (bands at 50 k-points) and 20 s (bands at 126 k-points) on 4 vCPUs (AMD EPYC).", "Our DFT code, r²SCAN single point with band energies, 5 runs (8 atoms, 256 k-points): from 8 s (bands at 288 k-points) to 15 s (bands at 320 k-points) on 16 vCPUs (AMD EPYC), summing to 61 s.", "BoltzTraP2, band interpolation and Boltzmann transport, 4 runs (8 atoms, 4 bands): from 7 s (50 irreducible k-points) to 12 s (720 irreducible k-points) on 4 vCPUs (Intel Xeon), summing to 38 s.", "Together these used 21 vCPU-minutes."]}}